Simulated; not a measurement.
{"material": "amorphous Fe₇₅B₁₈Co₇", "nominal_atomic_percent": {"B": 18.0, "Co": 7.0, "Fe": 75.0}, "how_its_cells_were_made": "The learned potential PET-OMat-S 1.0 cooled 4 melts of about 100 atoms (starting temperature 2400 to 2600 K) at 67 to 71 K/ps, with its pressure corrected to DFT's, to 45% of their starting temperature, and then to 300 K in a few ps. VASP, in r²SCAN at one k-point, with collinear spin from a ferromagnetic start, then relaxed each glass's atoms and volume at 0 K. So fast a quench leaves more disorder than a real glass has, and the composition may really crystallise or unmix.", "cell": "Number 1 of 4. One cell's values scatter about the glass's.", "atoms_in_the_cell": {"B": 17, "Co": 7, "Fe": 73}, "structure": {"method": "A learned potential's quench, relaxed in r²SCAN by VASP.", "cubic_cell_side_angstrom": 10.11, "positions_angstrom": {"B": [[1.06, 1.68, 3.95], [2.1, 3.27, 8.56], [10.03, 5.1, 2.36], [0.9, 1.46, 5.78], [9.77, 3.63, 1.27], [7.33, 6.13, 5.61], [6.01, 2.05, 8.23], [8.45, 3.1, 6.52], [5.62, 0.63, 2.14], [6.6, 6.53, 2.38], [2.36, 8.87, 4.81], [0.76, 4.44, 8.57], [4.88, 9.16, 9.77], [1.23, 8.36, 7.76], [8.24, 9.56, 5.65], [2.57, 1.48, 9.15], [0.36, 8.96, 9.23]], "Co": [[9.08, 8.77, 7.6], [7.91, 7.88, 1.77], [3.79, 4.17, 7.03], [2.63, 5.13, 9.24], [7.83, 0.2, 1.69], [8.32, 5.38, 1.21], [6.89, 0.22, 7.52]], "Fe": [[8.77, 4.6, 9.01], [7.49, 6.39, 7.92], [2.9, 9.28, 6.76], [5.07, 3.68, 5.01], [9.94, 3.12, 4.99], [6.82, 8.13, 6.45], [5.02, 5.52, 8.6], [5.36, 5.97, 6.34], [8.03, 2.59, 0.81], [9.09, 0.95, 4.17], [4.09, 7.7, 5.23], [0.25, 6.42, 8.03], [3.19, 5.5, 4.77], [6.57, 3.96, 7.23], [2.66, 1.49, 2.56], [0.48, 9.46, 5.63], [1.2, 9.71, 3.15], [2.99, 6.8, 7.59], [6.44, 3.86, 9.72], [1.33, 7.22, 5.88], [2.53, 1.96, 7.11], [4.42, 4.86, 0.73], [8.92, 0.37, 9.48], [5.68, 8.75, 1.53], [9.87, 9.14, 1.19], [1.29, 3.57, 2.78], [9.0, 7.31, 9.81], [9.13, 5.11, 6.4], [8.37, 6.05, 3.62], [6.38, 4.44, 2.18], [9.07, 8.67, 3.67], [5.75, 5.64, 4.09], [8.8, 3.62, 3.04], [2.12, 7.4, 3.54], [1.4, 0.45, 0.42], [4.25, 2.88, 9.06], [0.68, 5.48, 4.29], [6.31, 0.94, 10.07], [0.52, 5.21, 0.33], [6.93, 8.67, 9.25], [2.46, 3.11, 0.69], [2.78, 9.18, 9.11], [7.48, 4.05, 4.91], [2.33, 5.73, 1.76], [4.42, 6.81, 2.51], [0.18, 7.06, 2.09], [4.13, 9.36, 3.34], [0.25, 2.55, 9.69], [3.8, 3.97, 2.91], [2.72, 0.71, 4.97], [4.99, 8.12, 7.9], [6.91, 2.19, 3.02], [0.27, 2.88, 7.33], [4.0, 7.19, 10.09], [8.0, 2.32, 8.41], [9.08, 1.05, 6.71], [9.01, 7.38, 5.69], [4.76, 1.94, 6.49], [4.55, 0.47, 8.3], [5.25, 9.81, 5.68], [1.48, 7.34, 9.93], [0.97, 0.41, 7.94], [2.69, 8.56, 1.51], [5.03, 2.56, 1.41], [3.91, 0.63, 0.68], [4.74, 1.58, 3.94], [6.99, 1.73, 5.6], [10.01, 1.56, 1.98], [6.51, 7.8, 4.09], [6.78, 10.05, 3.79], [1.6, 4.79, 6.64], [6.42, 6.45, 0.28], [2.55, 3.06, 4.92]]}}, "density": {"method": "The volume that VASP's r²SCAN gave after the learned potential's quench.", "known_error": "Against 31 measured amorphous metals it was 3% high on average, and its root-mean-square error in a change was 9%.", "g_per_cm3": 7.51}}